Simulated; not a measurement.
{"formula": "Ba3Ru2OsO9", "space_group": "R-3m", "property": "Mössbauer parameters", "of": {"nucleus": "99Ru"}, "method": {"name": "r²SCAN", "program": "dft", "known_error": "In our tests its isomer shifts missed 11 measured ones by 0.06 mm/s on average, of a range of 1.9."}, "notes": ["The parameters are for atoms at rest. Velocities are for the γ ray of 89.4 keV. The coupling is eQVzz, for the excited level's tabulated quadrupole moment Q of +231 mb (Stone, IAEA, INDC(NDS)-0833, 2021).", "The hyperfine field rests on the calculated magnetic order, leaves out its orbital and dipolar parts, which can be as large, and isn't given as a value. In our tests on two oxides, with parallel spins, it was 0.9 and 2.9 times the measured one.", "The isomer shift is against Ru metal, from the density at the nucleus by a straight line that is fitted to the measured shifts of 11 sites. Four of those are complex ions, which we calculated in salts of our own choice. We haven't compared this nucleus's calculated couplings with measured ones.", "Spin–orbit coupling is left out, which can move the gradients at and beside Os. In our tests it moved some heavy elements' by next to nothing, and Bi's in Bi₂Se₃ by over half.", "The gradients are those of the magnetic state, whose order, uneven filling of the orbitals or slight distortion can give a site a gradient or an asymmetry that the structure's symmetry forbids.", "The gradient at Ru depends on how its open d shell is filled, which spin–orbit coupling, left out here, can change. In our tests on four salts of Fe with nearly degenerate d orbitals, the splittings were mostly 1.6 to 3 times too large.", "The remaining notes are on the crystal's structure and ground state.", "Without a U, r²SCAN can turn an insulating oxide or halide with moments into a metal.", "The magnetic orders were compared without spin–orbit coupling, which is strong on Ru and Os, and can change which is lowest.", "r²SCAN can give a metal moments that are too large, or that the real one lacks, and can choose the wrong order."], "caution": "Some of these results are doubtful; see the notes after them.", "values": {"sites": {"Ru": {"isomer_shift_mm_per_s": -0.43, "quadrupole_coupling_mm_per_s": 0.15, "Vzz_1e21_V_per_m2": 1.9, "asymmetry": 0, "Vzz_axis": "along c", "contact_hyperfine_field_T": null}}}, "structure": {"cell": {"a": 5.794, "c": 21.603}, "sites": [["Ba", "3a", 0, 0, 0], ["Ba", "6c", 0, 0, 0.2213], ["Ru", "6c", 0, 0, 0.3832], ["Os", "3b", 0, 0, 0.5], ["O", "9e", 0.5, 0, 0], ["O", "18h", 0.1563, 0.8437, 0.5558]], "relaxed_in": "r²SCAN", "starting_structure": "a calculated one, made by putting other elements into a structure from the Materials Project or the Crystallography Open Database and relaxing it with the learned potential PET-OMat"}, "ground_state": {"method": "r²SCAN", "program": "dft", "energy_above_hull_meV_per_atom": 11, "magnetic_order": "ferrimagnetic", "kind_of_order_is_decided_in_this_method": false}, "notes_on_the_results": {"notes": ["At Ru, a coarser mesh of k-points changes the quadrupole coupling by 0.01 mm/s.", "At Ru the calculation gives a contact hyperfine field of size 14.8 T.", "By Löwdin's projections, Ru's d orbitals hold 6.43 electrons, and dxy + dx²−y² − (dxz + dyz)/2 − dz² is +0.05, with z along the axis of Vzz. These counts move charge from anions to cations, so they compare only between sites with like neighbours, and to about 0.03 electron. A positive imbalance makes Vzz more positive, but uneven p orbitals, which aren't counted, often outweigh it.", "The remaining notes are on the crystal's structure and ground state.", "The Ru and Os ions lie on a symmetry axis and, by a rough count from the net moment, may have their d level partly filled, and no run started from a Jahn–Teller distortion that alternates from ion to ion. So r²SCAN could have missed a gap that needs such a distortion, or an order of the orbitals or charges.", "Spin–orbit coupling takes the ground state's density of states at the Fermi level from 0.19 to 0.36 per eV per atom."]}, "run_times": {"this_property": ["r²SCAN single point with electric field gradients, 2 runs (15 atoms, spin-polarised): 23 s (500 k-points) and 42 s (1,323 k-points) on 16 vCPUs (Intel Xeon).", "r²SCAN single point (15 atoms, 784 k-points, spin-polarised): 44 s on 16 vCPUs (Intel Xeon).", "Together these used 29 vCPU-minutes."]}}